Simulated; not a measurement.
{"fragment": "Ru(CH3)Cl3", "formula": "RuCH3Cl3", "face": "Ru(0001)", "about": "Part of a network of reactions for the thermal atomic layer deposition of Ru on itself. The slab was cut from the crystal at rev-vdW-DF2's lattice (a = 2.711, c = 4.276 Å), and is 6.4 Å thick, with its lowest 50% of atoms held. In rev-vdW-DF2's tests of this slab with Cl, CO and an adatom, a finer k-mesh than the energies' moved an energy of adsorption by up to 0.01 eV (0.5%), a wider cell (where the site was the same) by 0.01 eV (0.6%), and more held layers by 0.07 eV (3.3%), where the percentages are of those energies' mean size.", "method": "Plane-wave PAW DFT. rev-vdW-DF2 made the structures and vibrations, from starts that learned potentials proposed, and r²SCAN+rVV10, optB88-vdW and RPBE are single points on those structures. optB88-vdW is close kin to rev-vdW-DF2, so their agreement shows little, and RPBE has no dispersion, so it binds large fragments too weakly. A star marks what is adsorbed. Each fragment is alone in its cell on a clean face, where a film that grows is crowded and rough. Energies are electronic, with no zero-point energy unless they say so. The slab is Ru64, with its lowest 32 atoms held, in a cell of 1.02 nm² by 25 Å, with a dipole correction. Its k-mesh is 2×2 shifted for structures and 3×3 shifted for energies, which are extrapolated from a Gaussian smearing of 0.2 eV. Each energy had a search for lower electronic states. rev-vdW-DF2's also tested for a magnet, and the other methods have spin only where it found one. Free molecules and solids were relaxed in rev-vdW-DF2 too, in cells and meshes of their own, and each method has one cutoff for them and the slab. Atoms count as bonded within 1.22 times the sum of their covalent radii plus 0.1 Å, and hollows of different stacking aren't told apart. Wavenumbers are with the slab held still, so by the reduced mass the stretch of a bond to one of its atoms is too low, by up to about half where that atom is much the lighter.", "search": "The learned potential PET-MAD relaxed 112 starts, which were made by docking it at random sites. It then tried 96 changes to the lowest. Another learned potential relaxed 144 more starts. DFT relaxed 5 of the proposed structures.", "known_errors": ["Against 9 binding energies of H, O and small molecules on Ru, Rh and Ir, derived from measurements, the mean absolute error was 0.33 eV (29% of the mean size) in rev-vdW-DF2, 0.49 (43%) in r²SCAN+rVV10, 0.33 (29%) in optB88-vdW and 0.29 (25%) in RPBE. In rev-vdW-DF2, all of them were too strong. RPBE's error is mostly that of NH₃ and two alkanes, which it binds too weakly or not at all. In rev-vdW-DF2, 7 differences between them of over 0.2 eV (0.61 on average) were 25% off, and 100% had the right sign. So rev-vdW-DF2 missed our pass mark (0.2 eV and 25%, with differences under 50% off and 85% right in sign). Trends between faces are barely tested. No measured case had a halogen, a precursor or a large ligand, or was on Mo or a compound.", "In all 26 whole reactions that were checked against tabulated enthalpies (of metal halides, carbonyls and RuO₄), all four methods put the way from the gaseous precursor to the film too far uphill, by a mean 1.6 to 1.9 eV a molecule (47% to 57% of the mean size). Their spread doesn't show this error, and how it's shared among the steps is unknown.", "A random 75 early fragments were searched again, about three times as hard and from another seed. In rev-vdW-DF2 that found a state over 0.1 eV lower (3% of a mean formation energy) in 6 of them, by at most 0.8 eV. The larger ones among them had had about 50 to 65 starts on PET-MAD, where later ones have 112."], "first_starts_that_became_something_else_on_PET-MAD": {"Ru(CH3)Cl2* + Cl*": 24, "Ru(CH3)Cl* + 2 Cl*": 1}, "formation_energy_eV": {"reaction": "Ru(solid) + CH4(g) + 3 HCl(g) → Ru(CH3)Cl3* + 2 H2(g)", "rev-vdW-DF2": -2.64, "r²SCAN+rVV10": -3.2, "optB88-vdW": -2.74, "RPBE": -0.57, "range": "2.63 eV, 115% of their mean size (0.56 eV without RPBE)", "signs": "agree"}, "in_rev-vdW-DF2": {"bonded": "Ru to 3 Ru; C to 1 Ru; H to 1 Ru; Cl to 2 Ru (×2); Cl to 1 Ru", "bonds_to_the_slab_Å": {"Ru1–Ru(s)": [2.43, 2.75, 2.89], "C2–Ru(s)": [2.35], "H4–Ru(s)": [1.85], "Cl6–Ru(s)": [2.5, 2.56], "Cl7–Ru(s)": [2.5, 2.62], "Cl8–Ru(s)": [2.4]}, "own_bonds_Å": {"Ru1–C2": 2.06, "C2–H3": 1.1, "C2–H4": 1.2, "C2–H5": 1.1, "Ru1–Cl6": 2.56, "Ru1–Cl7": 2.42, "Ru1–Cl8": 2.36}, "bader_charge_e": -1.02, "bader_charges_e": {"Ru1": 0.57, "C2": -0.29, "H3": 0.03, "H4": -0.02, "H5": 0.05, "Cl6": -0.47, "Cl7": -0.45, "Cl8": -0.44}, "work_function_eV": {"clean": 5.3, "with_it": 4.87}, "d_band_centre_of_the_bonded_atoms_when_clean_eV": -1.46, "largest_move_of_a_slab_atom_Å": 0.18, "wavenumbers_cm-1": "54 64 85 137 148 179 187 192 194 203 208 214 237 262 289 520 732 789 1163 1319 1456 1947 2916 2998", "poses_and_their_eV_above_it_on_the_structures_mesh": [["Ru to 3 Ru; C to 1 Ru; H to 1 Ru; Cl to 2 Ru (×2); Cl to 1 Ru", 0.0], ["Ru to 3 Ru; Cl to 2 Ru (×2); Cl to 1 Ru", 0.03], ["Ru to 3 Ru; Cl to 2 Ru (×2); Cl to 1 Ru", 0.2], ["Ru to 1 Ru; Cl to 1 Ru (×2); Cl to 3 Ru", 0.25], ["Ru to 1 Ru; Cl to 2 Ru (×2); Cl to 1 Ru", 0.26]], "structure_Å": "Ru1 0.00 0.00 2.11; C2 1.45 1.40 2.53; H3 2.38 0.95 2.91; H4 1.85 2.24 1.77; H5 1.01 2.10 3.26; Cl6 -1.81 -1.80 2.13; Cl7 1.68 -1.74 2.15; Cl8 -1.66 1.64 2.47; Ru(s) -0.06 -0.88 -0.15; Ru(s) -1.44 1.47 0.08; Ru(s) 1.31 1.46 0.18; Ru(s) -2.81 -0.93 0.01; Ru(s) -1.43 -3.21 0.02; Ru(s) 1.31 -3.21 0.02; Ru(s) 2.68 -0.91 0.01"}, "run_times": ["a search for a fragment's poses with the learned potential PET-MAD (72 atoms): 358 s on 16 vCPUs (AMD EPYC).", "relaxations with a learned potential, and not DFT (72 atoms): 20 s on one shared H100.", "rev-vdW-DF2 relaxation of a slab, 6 runs (64 to 72 atoms): 29 to 235 s each on 16 vCPUs (AMD EPYC, Intel Xeon).", "rev-vdW-DF2 single point on a slab, with a search for lower electronic states, 4 runs (64 to 72 atoms): 18 to 539 s each on 16 vCPUs (AMD EPYC, Intel Xeon).", "r²SCAN+rVV10 single point on a slab, with a search for lower electronic states, 2 runs (64 to 72 atoms): 115 to 188 s each on 16 vCPUs (AMD EPYC).", "optB88-vdW single point on a slab, with a search for lower electronic states, 2 runs (64 to 72 atoms): 35 to 114 s each on 16 vCPUs (AMD EPYC, Intel Xeon).", "RPBE single point on a slab, with a search for lower electronic states, 2 runs (64 to 72 atoms): 31 to 52 s each on 16 vCPUs (AMD EPYC).", "rev-vdW-DF2 force constants of an adsorbate by finite differences in the DFT code, 2 runs (72 atoms): 400 to 436 s each on 16 vCPUs (AMD EPYC, Intel Xeon)."]}